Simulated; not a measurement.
{"step": "Mo((CH3)3CN)2(N(CH3)2)2* → Mo((CH3)3CN)2(CH3NCH2)(N(CH3)2)* + H*", "covered_by": "NH*, 8 in the cell, or 4.6 a nm²", "face": "Mo(110)", "about": "Part of a network of reactions for the thermal atomic layer deposition of Mo on itself. The slab was cut from the crystal at rev-vdW-DF2's lattice (a = 3.149 Å), and is 6.7 Å thick, with its lowest 50% of atoms held. In rev-vdW-DF2's tests of this slab with Cl, CO and an adatom, a finer k-mesh than the energies' moved an energy of adsorption by up to 0.03 eV (1.5%), a wider cell (where the site was the same) by 0.02 eV (0.8%), and more held layers by 0.02 eV (0.9%), where the percentages are of those energies' mean size. ", "method": "Plane-wave PAW DFT in our DFT code. rev-vdW-DF2 made the structures and vibrations, from starts that learned potentials proposed, and r²SCAN+rVV10, optB88-vdW and RPBE are single points on those structures. optB88-vdW is close kin to rev-vdW-DF2, so their agreement shows little. RPBE has no dispersion, so it binds large fragments too weakly, to the slab and to each other. A star marks what is adsorbed. Energies are electronic, with no zero-point energy unless they say so. PET-MAD ran with D3 dispersion. The slab is Mo100, with its lowest 50 atoms held, in a cell of 1.75 nm² by 25 Å, with a dipole correction. Its k-mesh is 2×2 shifted for structures and 3×3 for energies, which are extrapolated from a Gaussian smearing of 0.2 eV. Each energy had a search for lower electronic states. rev-vdW-DF2's also tested for a magnet, and the other methods have spin only where it found one. In a bond or a structure the slab's atoms are marked (s) and the layer's (l), and z is from the slab's highest atom under the layer alone. Atoms count as bonded within 1.22 times the sum of their covalent radii plus 0.1 Å, and hollows of different stacking aren't told apart. Wavenumbers are with the slab held still, so by the reduced mass the stretch of a bond to one of its atoms is too low, by up to about half where that atom is much the lighter. The layer is held still too, so the stretch of a heavy atom's bond to one of its light atoms can be several times too low. The layer's copies are spectators, and whatever the equation names is added to them. Every structure has that same count, which stay whole on the slab but are arranged anew, and its energy is taken against the layer alone, as its own search arranged it, which needn't be the lowest way. What is added can squeeze the spectators into the rest of a small cell, which can cost more than on a wide face at this coverage. Only a metal atom that is added, bare or in a complex, may bond to spectators, and not if one of its ligands is their like. Any other bond to one counts as another species, and so as another step. Whether such a layer would form, or last at a process's temperature, isn't tested here. Each reactant and product is at its lowest found, in a cell of its own with the whole layer. But Mo((CH3)3CN)2(N(CH3)2)2* was sought by landing the free molecule, so a lower form may lie behind a barrier. A path may pass through such a form, and the values still count from the given one.", "the_layer_alone_in_rev-vdW-DF2": {"copies_by_their_bonds": {"N to 3 Mo": 6, "N to 4 Mo": 2}}, "search": "The learned potential PET-MAD began 18 scans and 40 guesses with the bonds half made, tried tops in 112 further arrangements of the spectators, and refined the lowest. DFT tried 3 of its lowest paths, and a lower one may exist. Moves between sites, of the spectators too, are taken to be faster than the step.", "known_errors": ["Against 15 barriers of small molecules on Ru, Rh, Ir and NiAl, derived from measurements (three are those of functionals that match molecular beams, one of them RPBE), the mean absolute error was 0.41 eV (46% of the mean size) in rev-vdW-DF2, 0.50 (55%) in r²SCAN+rVV10, 0.35 (39%) in optB88-vdW and 0.16 (18%) in RPBE. On average rev-vdW-DF2 put the 7 from the gas 0.56 eV (77%) too low, the 5 splittings on the surface 0.29 eV (31%) too low and the 3 recombinations 0.28 eV (22%) too high. In rev-vdW-DF2, 29 differences between them of over 0.2 eV (0.87 on average) were 58% off, and 86% had the right sign. So rev-vdW-DF2 missed our pass mark (0.2 eV and 25%, with differences under 50% off and 85% right in sign). RPBE met it. Trends between faces are barely tested. No measured case had a halogen, a precursor or a large ligand, or was on Mo or a silicide.", "In all 26 whole reactions that were checked against tabulated enthalpies (of metal halides, carbonyls and RuO₄), all four methods put the way from the gaseous precursor to the film too far uphill, by a mean 1.6 to 1.9 eV a molecule (47% to 57% of the mean size). Their spread doesn't show this error, and how it's shared among the steps is unknown.", "That check is of clean faces. Among spectators only two values were checked, water's binding among O on Ru and CO's barrier to burning among O on Rh (with 0.44 of a layer, against the measured 0.5), and the mean absolute error was 0.18 eV (20% of the mean size) in rev-vdW-DF2, 0.33 (37%) in r²SCAN+rVV10, 0.18 (21%) in optB88-vdW and 0.27 (30%) in RPBE. These are too few for a pass.", "A lower arrangement may exist. A fragment that is no step's reactant has seldom had such a start.", "Of 161 random states and tops on covered faces, a search twice as long from another seed found one lower by over 0.1 eV for 29 (18%), by 1.12 eV at most, and only a higher one for 25. It found one for 1 of the 2 that had none.", "In 14 random cases with no spin in the narrower cells, VASP's r²SCAN+rVV10 gave the saddles' heights over their two ends within 0.008 eV of this program's on average (1.0% of their mean size), and 0.04 eV at worst."], "outcome": "The top is a saddle that was converged on DFT's forces, with a negative curvature along its mode. DFT relaxations from its two sides gave the structures before and after it. Those could stop at 0.05 eV/Å, so either may be a shelf and no true minimum.", "top_above_the_reactants_eV": {"covered": {"rev-vdW-DF2": 0.45, "r²SCAN+rVV10": 0.47, "optB88-vdW": 0.51, "RPBE": 0.49, "range": "0.06 eV, 12% of their mean size (0.06 eV without RPBE)"}, "clean": {"rev-vdW-DF2": 0.42, "r²SCAN+rVV10": 0.45, "optB88-vdW": 0.49, "RPBE": 0.48}}, "top_above_the_free_molecule_eV": {"covered": {"rev-vdW-DF2": -3.06, "r²SCAN+rVV10": -3.51, "optB88-vdW": -3.07, "RPBE": 1.5, "range": "5.01 eV, 180% of their mean size (0.45 eV without RPBE)", "signs": "differ, but only by RPBE's"}, "clean": {"rev-vdW-DF2": -4.26, "r²SCAN+rVV10": -4.83, "optB88-vdW": -4.19, "RPBE": 0.05}}, "rise_of_the_top_from_the_clean_face_eV": {"rev-vdW-DF2": 1.2, "r²SCAN+rVV10": 1.32, "optB88-vdW": 1.13, "RPBE": 1.45, "range": "0.32 eV, 25% of their mean size (0.19 eV without RPBE)", "signs": "agree"}, "entrance": "PET-MAD pressed the molecule through the layer onto the slab and lifted it off in several ways, and DFT relaxed only the highest point of the lowest one or two, with the height of its centre held and springs that keep its bonds from stretching far, which can raise it. A point whose layer then moved by over 0.8 Å is passed over, so the easiest way in may be lower. It lay 3.7 Å from the slab, and at -0.34 eV against the free molecule in rev-vdW-DF2. So no clear barrier over the gas was seen, but the potential may hide one further in. The layer moved by up to 0.3 Å in that relaxation, so a point further in may lie higher.", "rates": {"about": "By transition-state theory, at kT/h over the highest in free energy of the top and the two sides, with no tunnelling, diffusion or count of equivalent paths. Where two fragments meet, a constant is per site, and is to be multiplied by both coverages. The adsorbate's atoms vibrate harmonically on a rigid slab, with imaginary modes and those under 50 cm⁻¹ raised to that, which understates the entropy of what is loosely bound. They leave out the layer's own vibrations and the entropy of its arrangements. The products apart have no energy here, so no rise to them is counted.", "°C": [200, 300, 400], "forward": {"rev-vdW-DF2_zero_point_change_to_the_top_eV": -0.17, "rev-vdW-DF2_prefactor_over_the_top_at_300_°C_per_s": "1.2e+13", "log10_rate_constant_per_s": {"rev-vdW-DF2": [10.1, 10.7, 11.1], "r²SCAN+rVV10": [9.8, 10.5, 10.9], "optB88-vdW": [9.4, 10.1, 10.6], "RPBE": [9.6, 10.2, 10.7], "range": [0.7, 0.6, 0.5], "range_without_RPBE": [0.7, 0.6, 0.5]}}, "from_the_gas": {"about": "Of an ideal gas that is trapped at every collision, and then either leaves or takes this step, on 15 sites a nm². It assumes a free way to where the path begins, which may be a ready hole in the layer, so the real chance may be orders of magnitude lower.", "collisions_per_site_and_s_at_10_Pa": [4500.0, 4100.0, 3700.0], "log10_chance_per_collision_if_the_way_in_is_free": {"rev-vdW-DF2": [0.0, 0.0, 0.0], "r²SCAN+rVV10": [0.0, 0.0, 0.0], "optB88-vdW": [0.0, 0.0, 0.0], "RPBE": [-25.8, -23.3, -21.5], "range": [25.8, 23.3, 21.5], "range_without_RPBE": [0.0, 0.0, 0.0]}}}, "in_rev-vdW-DF2": {"apart": {"Mo((CH3)3CN)2(N(CH3)2)2*": "Mo to 4 Mo; N to 1 Mo (×4)"}, "along_the_path": {"before": {"eV_against_the_top_on_the_structures_mesh": -0.4, "parting_C35–H37_Å": 1.12, "bonded": "Mo to 4 Mo; N to 1 Mo (×4)"}, "top": {"eV_against_the_top_on_the_structures_mesh": 0.0, "parting_C35–H37_Å": 1.6, "bonded": "Mo to 4 Mo; N to 1 Mo (×4); C to 1 Mo; H to 2 Mo"}, "after": {"eV_against_the_top_on_the_structures_mesh": -0.55, "parting_C35–H37_Å": 2.36, "bonded": "Mo to 4 Mo; N to 1 Mo (×4); C to 2 Mo; H to 3 Mo"}}, "at_the_top": {"bonds_to_the_slab_Å": {"Mo1–Mo(s)": [2.66, 2.67, 2.81, 2.83], "N15–Mo(s)": [2.0], "N29–Mo(s)": [1.98], "N34–Mo(s)": [2.23], "C35–Mo(s)": [2.43], "H37–Mo(s)": [1.86, 2.06], "N43–Mo(s)": [2.23]}, "own_bonds_Å": {"C2–C6": 1.55, "C6–C7": 1.54, "C6–C11": 1.54, "Mo1–N15": 2.05, "C6–N15": 1.49, "C16–C20": 1.54, "C20–C21": 1.54, "C20–C25": 1.54, "Mo1–N29": 2.09, "C20–N29": 1.49, "Mo1–N34": 2.21, "C30–N34": 1.46, "N34–C35": 1.42, "Mo1–N43": 2.18, "C39–N43": 1.46, "N43–C44": 1.46}, "bader_charge_e": -1.92, "bader_charges_e": {"Mo1": 1.18, "C2": 0.01, "C6": 0.36, "C7": 0.01, "C11": 0.01, "N15": -1.12, "C16": -0.0, "C20": 0.35, "C21": 0.01, "C25": 0.01, "N29": -1.12, "C30": 0.29, "N34": -1.12, "C35": 0.17, "C39": 0.29, "N43": -1.1, "C44": 0.28}, "work_function_eV": {"the_layer_alone": 3.69, "with_it": 3.04}, "wavenumbers_cm-1": "918i 61 67 73 85 90 99 114 132 136 145 160 170 184 199 199 204 218 230 240 246 249 261 265 269 275 281 284 290 297 306 315 339 341 351 362 364 400 407 443 450 493 496 510 514 521 529 533 550 651 762 768 799 880 884 886 886 902 919 920 927 940 959 981 996 997 1004 1007 1014 1062 1076 1090 1110 1123 1141 1144 1162 1169 1169 1186 1190 1191 1195 1313 1321 1326 1329 1352 1356 1358 1359 1384 1387 1390 1400 1402 1413 1415 1417 1421 1423 1426 1430 1433 1436 1445 1448 1452 1460 1470 1473 1474 2780 2797 2810 2846 2850 2851 2855 2883 2902 2904 2918 2924 2925 2934 2943 2959 2970 2979 2980 2990 2992 2997 3007 3030 3049 3052 3055 3065 3079", "to_the_nearest_spectators_Å": ["H13–H(l) 2.30", "H40–N(l) 2.44", "H24–H(l) 2.49"], "structure_Å": "Mo1 0.00 0.00 2.06; C2 -2.22 3.36 3.50; H3 -2.92 3.72 4.27; H4 -2.54 3.77 2.53; H5 -1.23 3.76 3.74; C6 -2.26 1.81 3.47; C7 -1.55 1.25 4.71; H8 -1.63 0.16 4.75; H9 -1.98 1.66 5.64; H10 -0.48 1.52 4.70; C11 -3.76 1.46 3.54; H12 -3.94 0.38 3.60; H13 -4.26 1.86 2.64; H14 -4.21 1.93 4.43; N15 -1.62 1.24 2.26; C16 4.02 -1.34 3.24; H17 4.33 -0.30 3.11; H18 4.34 -1.92 2.35; H19 4.57 -1.74 4.11; C20 2.50 -1.53 3.45; C21 2.35 -3.02 3.83; H22 1.33 -3.27 4.15; H23 3.03 -3.25 4.67; H24 2.63 -3.65 2.97; C25 2.01 -0.67 4.62; H26 2.55 -0.93 5.55; H27 0.94 -0.85 4.80; H28 2.17 0.40 4.42; N29 1.70 -1.19 2.23; C30 0.94 3.03 2.59; H31 0.96 3.05 3.70; H32 -0.09 3.26 2.26; H33 1.61 3.84 2.23; N34 1.36 1.74 2.06; C35 2.77 1.64 2.14; H36 3.23 2.25 2.94; H37 3.51 2.66 1.15; H38 3.13 0.61 2.17; C39 -0.83 -2.95 2.80; H40 0.20 -3.13 2.49; H41 -1.47 -3.82 2.51; H42 -0.86 -2.88 3.91; N43 -1.33 -1.72 2.19; C44 -2.72 -1.61 2.61; H45 -2.81 -1.50 3.71; H46 -3.19 -0.72 2.15; H47 -3.29 -2.53 2.33; Mo(s) -1.79 1.21 0.26; Mo(s) -0.98 -1.40 0.01; Mo(s) 0.91 1.29 -0.08; Mo(s) 1.74 -1.31 0.26; Mo(s) 3.64 1.28 -0.09; Mo(s) 2.68 3.91 -0.24; H(l) -5.82 0.23 2.22; N(l) 1.24 -4.90 1.16; H(l) 4.43 -5.15 2.14"}}, "notes": ["In RPBE the reactant lies above the free molecule at this structure, so barriers and rates from that state mean little there."], "run_times": ["a search for a fragment's layers with the learned potential PET-MAD (158 atoms): 1,638 s on 16 vCPUs (AMD EPYC).", "anneals by molecular dynamics, and relaxations with a learned potential, and not DFT (116 atoms): 90 s on one shared H100.", "relaxations with a learned potential, and not DFT (116 atoms): 1 s on one shared H100.", "rev-vdW-DF2 relaxation of a slab in our DFT code, 4 runs (116 atoms): 128 to 155 s each on 16 vCPUs (AMD EPYC).", "rev-vdW-DF2 single point on a slab in our DFT code, with a search for lower electronic states, 3 runs (116 atoms): 83 to 622 s each on 16 vCPUs (AMD EPYC).", "a search for a fragment's poses with the learned potential PET-MAD (147 atoms): 1,526 s on 16 vCPUs (AMD EPYC).", "a search for a step's saddles with the learned potential PET-MAD, 2 runs (147 to 163 atoms): 1,218 to 3,181 s each on 16 vCPUs (AMD EPYC, Intel Xeon).", "a search for a fragment's poses among spectators with the learned potential PET-MAD (163 atoms): 1,657 s on 16 vCPUs (AMD EPYC).", "rev-vdW-DF2 search for a saddle and its ends in our DFT code, with the learned potential PET-MAD choosing the steps (163 atoms): 2,166 s on 16 vCPUs (AMD EPYC).", "r²SCAN+rVV10 single point on a slab in our DFT code, with a search for lower electronic states, 2 runs (116 to 163 atoms): 348 to 386 s each on 16 vCPUs (AMD EPYC).", "optB88-vdW single point on a slab in our DFT code, with a search for lower electronic states, 2 runs (116 to 163 atoms): 137 to 179 s each on 16 vCPUs (AMD EPYC, Intel Xeon).", "RPBE single point on a slab in our DFT code, with a search for lower electronic states, 2 runs (116 to 163 atoms): 99 to 105 s each on 16 vCPUs (AMD EPYC).", "a run of our DFT code that needed more memory (163 atoms): 341 s on 16 vCPUs (AMD EPYC).", "rev-vdW-DF2 single point on a slab in our DFT code, with a search for lower electronic states (163 atoms): 599 s on 32 vCPUs (AMD EPYC).", "rev-vdW-DF2 force constants of an adsorbate by finite differences in our DFT code, 8 runs (163 atoms): 1,268 to 5,172 s each on 16 vCPUs (AMD EPYC, Intel Xeon)."]}